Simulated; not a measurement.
{"formula": "Hg2In2Cl3", "space_group": "P-1", "property": "relaxed structure and formation energy", "method": {"name": "r²SCAN+rVV10", "program": "dft"}, "notes": ["The values with spin–orbit coupling rest on a further run, with no atom moved. All the others leave it out.", "The hull is built from a list of measured and predicted phases of these elements, in the same method. Most of those were relaxed by a learned potential and then loosely by DFT, which in a few left the potential's cell as it was.", "The states at the Fermi level are averaged over about 0.1 eV.", "A label such as Cl1 counts that element's sites, in the structure's order.", "The crystal's structure is within 0.1 Å of space group C2/m.", "The formation energy is relative to solid Hg, fcc In and Cl₂ molecules.", "Our list of phases has no other structure of this formula, so none was compared."], "caution": "Some of these results are doubtful; see the notes after them.", "structure": {"cell": {"a": 4.013, "b": 6.811, "c": 8.1, "alpha": 73.05, "beta": 75.93, "gamma": 72.9}, "sites": [["Hg", "2i", 0.3377, 0.8833, 0.4394], ["In", "2i", 0.4174, 0.3166, 0.8436], ["Cl", "1a", 0, 0, 0], ["Cl", "2i", 0.2285, 0.3708, 0.1752]], "relaxed_in": "r²SCAN+rVV10", "before_relaxation": {"source": "a calculated one from the Alexandria database", "space_group": "P-1", "cell": {"a": 4.655, "b": 7.141, "c": 7.43, "alpha": 81.22, "beta": 82.57, "gamma": 74}, "sites": [["Hg", "2i", 0.293, 0.9276, 0.4175], ["In", "2i", 0.2937, 0.2941, 0.8586], ["Cl", "1a", 0, 0, 0], ["Cl", "2i", 0.231, 0.4128, 0.1932]]}}, "values": {"formation_energy_eV_per_atom": -0.748, "energy_above_hull_meV_per_atom": 110, "cohesive_energy_eV_per_atom": 2.28, "band_gap_eV": 0.0, "states_at_fermi_level_per_eV_per_atom": 0.27, "unenhanced_sommerfeld_coefficient_mJ_per_K2_per_mol_of_atoms": 0.63, "density_g_per_cm3": 6.14, "volume_Å3_per_atom": 28.48, "magnetic_order": "none", "formation_energy_with_spin_orbit_eV_per_atom": -0.742, "band_gap_with_spin_orbit_eV": 0.0, "states_at_fermi_level_with_spin_orbit_per_eV_per_atom": 0.26, "dimensions_of_bonding": 3, "is_polar": false, "nearest_neighbours_Å": {"In–Cl": 2.71, "Hg–Hg": 2.81}, "neighbours": {"Hg": "2 Hg at 2.81 and 2.82 Å and 1 In at 2.83 Å", "In": "5 Cl at 2.71 to 2.93 Å and 1 Hg at 2.83 Å", "Cl1": "4 In at 2.93 Å", "Cl2": "3 In (1 at 2.71, 1 at 2.83 and 1 at 2.84 Å)"}, "lowest_mixture_of_other_formulas": [{"formula": "In7Cl9", "space_group": "Pa-3", "share_of_atoms": 0.571, "formation_energy_eV_per_atom": -1.137, "structure_is_from": "the Materials Project"}, {"formula": "Hg", "share_of_atoms": 0.286}, {"formula": "InCl3", "space_group": "C2/m", "share_of_atoms": 0.143, "formation_energy_eV_per_atom": -1.461, "structure_is_by_analogy": true}], "energy_above_that_mixture_meV_per_atom": 110}, "notes_on_the_results": {"notes": ["DFT reaches this structure both by itself and after a learned potential has taken the relaxation's first steps. No distortion of lower symmetry was looked for, except any that an order of spins or orbitals brings, so the crystal may be unstable against one.", "The crystal's relaxation moved far from the starting structure.", "Through its 5 Cl, In shares edges with 5 In, and corners with 2 In (In–Cl–In 180°). That count leaves out Hg.", "No lower state came from starting with parallel spins."], "on_the_method": {"known_error": "On compounds with a large volume per atom in our tests, it missed measured formation enthalpies by 0.06 eV per atom and volumes by 1.7% on average. Its competing phases and elements may have used any of our builds. Put on one zero, their energies agreed within 0.13 meV per atom in nine of ten, but about one magnetic run in fifty ended in another state."}}, "run_times": {"relaxation_and_ground_state": ["The learned potential PET-MAD, first guess at the structure, which DFT may not use (7 atoms): 13 s on 4 vCPUs (Intel Xeon).", "r²SCAN+rVV10 single point, 2 runs (7 atoms, spin-polarised): 16 s (48 k-points) and 16 s (45 k-points) on 4 vCPUs (Intel Xeon).", "r²SCAN+rVV10 single point, 3 runs (7 atoms, 192 k-points, light settings): from 7 s to 20 s (spin-polarised) on 16 vCPUs (Intel Xeon), summing to 38 s.", "r²SCAN+rVV10 relaxation, 7 runs (7 atoms): from 7 s (72 k-points, 2 steps) to 67 s (480 k-points, 12 steps) on 16 vCPUs (Intel Xeon), summing to 3.9 min.", "r²SCAN+rVV10 single point with band energies (7 atoms, 240 k-points, bands at 594 k-points): 24 s on 16 vCPUs (Intel Xeon).", "r²SCAN+rVV10 single point with density of states (7 atoms, 105 k-points, 840-point k-mesh for the density of states): 8 s on 16 vCPUs (Intel Xeon).", "r²SCAN+rVV10+SOC single point with density of states (7 atoms, 105 k-points, 840-point k-mesh for the density of states): 52 s on 16 vCPUs (Intel Xeon).", "Together these used 98 vCPU-minutes."]}}